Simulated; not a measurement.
{"formula": "Ca3Pd7Sb4", "space_group": "C2/m", "property": "Bader charges", "method": {"name": "r²SCAN, with Bader's analysis of the density", "program": "our DFT code", "known_error": "In our tests on over 100 crystals, our DFT code's and VASP's mean charges of an element differed by 0.01 e in the median, and by about 0.3 e at most, in perchlorates, where our DFT code's match a calculation with all the electrons."}, "notes": ["Sites are numbered by element in the order of the structure's list, and are given only where an element's atoms differ by 0.05 e or more.", "A Bader charge is not an oxidation state: in a salt it's usually smaller, and in an alloy it also counts how the atoms share the space.", "Our own script averages the atoms' charges, and gives any maximum of the density on a bond between two like atoms of a non-metal or metalloid to those atoms.", "Electrons between the atoms, as in an electride, count as an atom's unless the density has a maximum there.", "The values leave out spin–orbit coupling."], "structure": {"cell": {"a": 16.534, "b": 4.385, "c": 9.644, "beta": 124.76}, "sites": [["Ca", "2a", 0, 0, 0], ["Ca", "4i", 0.3359, 0, 0.3266], ["Pd", "2c", 0, 0, 0.5], ["Pd", "4i", 0.1329, 0, 0.869], ["Pd", "4i", 0.3009, 0, 0.6424], ["Pd", "4i", 0.4971, 0, 0.2514], ["Sb", "4i", 0.1112, 0, 0.3873], ["Sb", "4i", 0.3207, 0, 0.9446]], "relaxed_in": "r²SCAN", "starting_structure": "a calculated one from the Alexandria database"}, "values": {"mean_charges_e": {"Ca": 1.43, "Pd": -0.57, "Sb": -0.07}, "charges_of_unlike_sites_e": {"Pd1": -0.61, "Pd2": -0.61, "Pd3": -0.54, "Pd4": -0.54, "Sb1": -0.03, "Sb2": -0.1}, "mean_basin_volumes_Å3": {"Ca": 13.7, "Pd": 21.1, "Sb": 24.6}}, "ground_state": {"method": "r²SCAN", "program": "our DFT code", "energy_above_hull_meV_per_atom": 15, "magnetic_order": "none"}, "run_times": {"this_property": ["Our DFT code, r²SCAN single point with Bader charges (14 atoms, 324 k-points): 27 s on 16 vCPUs (AMD EPYC)."]}}